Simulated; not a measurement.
{"step": "Ru(C2H4)F4* → RuF4* + C2H4*", "face": "RuAl(110)", "about": "Part of a network of reactions for the thermal atomic layer deposition of RuAl on itself. The slab was cut from the crystal at rev-vdW-DF2's lattice (a = 2.993 Å), and is 6.3 Å thick, with its lowest 50% of atoms held and Al and Ru outermost. In rev-vdW-DF2 its surface energy is 42% above that of the lowest face that was tried, (100), at chemical potentials midway between those of the film's equilibria with its two neighbouring solids. In rev-vdW-DF2's tests of this slab with Cl, CO and an adatom, a finer k-mesh than the energies' moved an energy of adsorption by up to 0.007 eV (0.4%), a wider cell (where the site was the same) by 0.01 eV (0.6%), and more held layers by 0.05 eV (2.7%), where the percentages are of those energies' mean size. The clean slab has no moment in rev-vdW-DF2, but r²SCAN+rVV10 has a magnetic state that is 1 meV an atom lower, which isn't used.", "method": "Plane-wave PAW DFT in our DFT code. rev-vdW-DF2 made the structures and vibrations, from starts that learned potentials proposed, and r²SCAN+rVV10, optB88-vdW and RPBE are single points on those structures. optB88-vdW is close kin to rev-vdW-DF2, so their agreement shows little, and RPBE has no dispersion, so it binds large fragments too weakly. A star marks what is adsorbed. Each fragment is alone in its cell on a clean face, where a film that grows is crowded and rough. Energies are electronic, with no zero-point energy unless they say so. The slab is Al32Ru32, with its lowest 32 atoms held, in a cell of 1.01 nm² by 27.5 Å, with a dipole correction. Its k-mesh is 2×2 shifted for structures and 3×3 for energies, which are extrapolated from a Gaussian smearing of 0.2 eV. Each energy had a search for lower electronic states. rev-vdW-DF2's also tested for a magnet, and the other methods have spin only where it found one. Wavenumbers are with the slab held still, so by the reduced mass the stretch of a bond to one of its atoms is too low, by up to about half where that atom is much the lighter. Reactants and products are each at their lowest found, and apart, from runs that aren't among those timed here. Atoms count as bonded within 1.22 times the sum of their covalent radii plus 0.1 Å, and hollows of different stacking aren't told apart.", "search": "The learned potential PET-MAD began 32 scans, and refined the lowest, which it also tried at 24 other places. Another learned potential climbed from 32 copies of the lowest tops. DFT tried 3 of the lowest paths, and a lower one may exist. Moves between sites and conformers are taken to be faster than the step. One calculator jumped between all these structures, which is the likely cause of any warning on its trajectory's energy.", "known_errors": ["Against 15 barriers of small molecules on Ru, Rh, Ir and NiAl, derived from measurements (three are those of functionals that match molecular beams, one of them RPBE), the mean absolute error was 0.41 eV (46% of the mean size) in rev-vdW-DF2, 0.50 (55%) in r²SCAN+rVV10, 0.35 (39%) in optB88-vdW and 0.16 (18%) in RPBE. On average rev-vdW-DF2 put the 7 from the gas 0.56 eV (77%) too low, the 5 splittings on the surface 0.29 eV (31%) too low and the 3 recombinations 0.28 eV (22%) too high. In rev-vdW-DF2, 29 differences between them of over 0.2 eV (0.87 on average) were 58% off, and 86% had the right sign. So rev-vdW-DF2 missed our pass mark (0.2 eV and 25%, with differences under 50% off and 85% right in sign). RPBE met it. Trends between faces are barely tested. No measured case had a halogen, a precursor or a large ligand, or was on Mo or a silicide.", "In all 26 whole reactions that were checked against tabulated enthalpies (of metal halides, carbonyls and RuO₄), all four methods put the way from the gaseous precursor to the film too far uphill, by a mean 1.6 to 1.9 eV a molecule (47% to 57% of the mean size). Their spread doesn't show this error, and how it's shared among the steps is unknown.", "A random 162 steps were searched again on PET-MAD alone, about three times as hard and from another seed. In rev-vdW-DF2 its top was over 0.1 eV lower (about 14% of a typical barrier) in 24, and that much higher in 11. Only 10 of the lower ones were converged saddles that lead to the products, and those were at most 0.5 eV lower.", "As a test of the program alone, VASP made r²SCAN+rVV10 single points on the same structures for 1099 steps of smaller fragments without spin. Its barriers differed from our DFT code's by a mean 0.004 eV (0.6% of their mean size), and by at most 0.03."], "outcome": "On the lowest proposed path DFT couldn't converge this step's saddle, so the barrier is only an estimate, which may be too high or too low. The top is no stationary point: DFT relaxed it with its reacting coordinates held where PET-MAD's path was highest, and with springs on any other bond within the adsorbate that was about to part. ", "reaction_energy_eV": {"rev-vdW-DF2": -0.56, "r²SCAN+rVV10": -0.53, "optB88-vdW": -0.41, "RPBE": -0.33, "range": "0.23 eV, 50% of their mean size (0.15 eV without RPBE)", "signs": "agree"}, "in_rev-vdW-DF2": {"apart": {"Ru(C2H4)F4*": "Ru to 1 Ru; F to 1 Al (×4)", "RuF4*": "Ru to 4 Al and 1 Ru; F to 1 Al (×4)", "C2H4*": "C to 1 Ru; C to 1 Al and 2 Ru; H to 1 Ru"}, "at_the_top": {"bonds_to_the_slab_Å": {"Ru1–Ru(s)": [2.3], "F8–Al(s)": [1.82], "F9–Al(s)": [1.82], "F10–Al(s)": [1.85], "F11–Al(s)": [1.86]}, "own_bonds_Å": {"C2–C5": 1.34, "Ru1–F8": 2.12, "Ru1–F9": 2.12, "Ru1–F10": 2.1, "Ru1–F11": 2.1}, "bader_charge_e": -2.21, "bader_charges_e": {"Ru1": 0.99, "C2": -0.06, "C5": -0.03, "F8": -0.82, "F9": -0.82, "F10": -0.8, "F11": -0.8}, "work_function_eV": {"clean": 4.91, "with_it": 4.94}, "d_band_centre_of_the_bonded_atoms_when_clean_eV": -0.83, "moment_of_the_cell_μB": 0.3, "largest_move_of_a_slab_atom_Å": 0.34, "wavenumbers_cm-1": "15i 61 69 79 85 87 104 135 162 165 171 210 217 327 331 344 355 375 384 392 396 813 925 942 1023 1206 1330 1420 1610 3033 3045 3107 3134", "structure_Å": "Ru1 0.00 0.00 1.98; C2 -1.10 -1.54 4.34; H3 -0.05 -1.72 4.60; H4 -1.54 -0.59 4.63; C5 -1.84 -2.50 3.77; H6 -2.90 -2.34 3.54; H7 -1.42 -3.47 3.51; F8 -2.11 -0.10 1.96; F9 0.60 -2.03 1.97; F10 2.08 0.24 2.08; F11 -0.46 2.04 2.07; Ru(s) 0.09 0.10 -0.32; Al(s) -2.63 0.09 0.22; Al(s) 0.96 -2.46 0.23; Al(s) 2.71 0.13 0.33; Al(s) -0.78 2.59 0.32"}}, "doubts": ["Some of these results are doubtful; see the notes after them."], "notes_on_the_results": {"doubts": ["RuF4* has a moment, but r²SCAN+rVV10 would make the whole slab a magnet. So that method ran without spin, and its energy includes rev-vdW-DF2's change with spin, of -0.00 eV.", "The top has a moment, but r²SCAN+rVV10 would make the whole slab a magnet. So that method ran without spin, and its energy includes rev-vdW-DF2's change with spin, of -0.00 eV."]}, "run_times": ["a search for a fragment's poses with the learned potential PET-MAD (75 atoms): 533 s on 16 vCPUs (Intel Xeon).", "a search for a step's saddles with the learned potential PET-MAD (75 atoms): 1,314 s on 16 vCPUs (Intel Xeon).", "rev-vdW-DF2 search for a saddle and its ends in our DFT code, with the learned potential PET-MAD choosing the steps (75 atoms): 5,391 s on 16 vCPUs (Intel Xeon).", "rev-vdW-DF2 relaxation of a slab in our DFT code (64 atoms): 22 s on 16 vCPUs (AMD EPYC).", "rev-vdW-DF2 single point on a slab in our DFT code, with a search for lower electronic states, 4 runs (64 to 75 atoms): 58 to 489 s each on 16 vCPUs (AMD EPYC, Intel Xeon).", "r²SCAN+rVV10 single point on a slab in our DFT code, with a search for lower electronic states, 2 runs (64 to 75 atoms): 100 to 223 s each on 16 vCPUs (AMD EPYC, Intel Xeon).", "optB88-vdW single point on a slab in our DFT code, with a search for lower electronic states, 2 runs (64 to 75 atoms): 45 to 475 s each on 16 vCPUs (AMD EPYC, Intel Xeon).", "RPBE single point on a slab in our DFT code, with a search for lower electronic states, 2 runs (64 to 75 atoms): 26 to 151 s each on 16 vCPUs (AMD EPYC).", "searches for saddles and their ends with a learned potential, and not DFT (75 atoms): 34 s on one shared H100.", "rev-vdW-DF2 force constants of an adsorbate by finite differences in our DFT code, 2 runs (75 atoms): 917 to 3,254 s each on 16 vCPUs (Intel Xeon)."]}